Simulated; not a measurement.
{"formula": "K2TlBiCl6", "space_group": "R3", "property": "refractive index and optical absorption", "method": {"name": "r²SCAN with spin–orbit coupling, by independent particles, with the shift that would give HSE06's gap without the coupling, and without excitons, local fields or phonons", "program": "dft", "known_error": "In our tests it missed 15 measured gaps of compounds of Tl, Pb or Bi by 0.4 eV on average, mostly too low, and eight refractive indices were 4% too high."}, "notes": ["Each transition is smeared by 0.1 eV, which limits how well an onset is placed.", "In our tests on five halides of Tl or Pb, HSE06's gap with the coupling was 0.4 to 1.0 eV narrower than the measured one.", "The remaining notes are on the crystal's structure and ground state.", "Without spin–orbit coupling, the gap in r²SCAN+rVV10 of a compound of Pb, Bi or Po can be far wider than the real one, as it is in PbTe and Bi₂Te₃.", "With spin–orbit coupling a gap in r²SCAN+rVV10 is usually too narrow, so it needn't be nearer the real one than the gap without."], "structure": {"cell": {"a": 7.723, "c": 19.293}, "sites": [["K", "3a", 0, 0, 0], ["K", "3a", 0, 0, 0.4869], ["Tl", "3a", 0, 0, 0.2102], ["Bi", "3a", 0, 0, 0.6999], ["Cl", "9b", 0.008, 0.3872, 0.4389], ["Cl", "9b", 0.0654, 0.6765, 0.2786]], "relaxed_in": "r²SCAN+rVV10", "starting_structure": "a calculated one from the Alexandria database"}, "values": {"refractive_index_at_long_wavelengths": 1.88, "electronic_permittivity": 3.55, "refractive_index_at_589_nm": 1.99, "refractive_index_at_589_nm_by_polarisation": {"across c": 1.99, "along c": 1.98}, "birefringence_at_long_wavelengths": 0.015, "birefringence_at_589_nm": 0.018, "abbe_number": null, "onset_of_direct_absorption_at_1_per_μm_eV": 2.71, "onset_above_band_gap_eV": 0.04, "onset_of_direct_absorption_at_10_per_μm_eV": 3.36, "direct_absorption_at_589_nm_per_μm": 0, "efficiency_of_an_ideal_solar_cell_0.5_μm_thick_by_direct_absorption_percent": 8.1}, "ground_state": {"method": "r²SCAN+rVV10", "program": "dft", "energy_above_hull_meV_per_atom": 52, "magnetic_order": "none"}, "notes_on_the_results": {"notes": ["Every transition is moved up by 0.41 eV, which without the coupling would make the least direct gap 3.92 eV, as in HSE06. The coupling narrows r²SCAN's least direct gap by 1.23 eV, to 2.28 eV, which the shift makes 2.69 eV. It narrows r²SCAN's band gap by 1.25 eV, and the same change turns the 3.92 eV in HSE06 into 2.67 eV.", "The polarisations' onsets lie close together: their spread, from where one reaches 1 per μm to where all do, is 0.03 eV.", "Up to 10 eV, the mean ε₂, smoothed by 0.1 eV, has peaks of 2.1 at 3.9 eV, 4.7 at 5.2 eV and 3.3 at 6.7 eV.", "The mean index rises by 0.1186 from 656 to 486 nm, for an Abbe number of 8.3, which doesn't count, since the crystal absorbs at or near those wavelengths.", "Sunlight (AM1.5G) offers 4.3 mA/cm² above the band gap of 2.67 eV, of which a film 500 nm thick on a mirror, with no reflection at its front, absorbs 3.7. With only the radiative loss of a perfect absorber with that gap, a film's efficiency would be 8.1%.", "Without the coupling, by the same functional and shift, absorption would reach 1 per μm at 3.92 eV, which is at its band gap of 3.92 eV; the index at 589 nm would be 1.91; the Abbe number would be 17.3; a film's efficiency would be 0.1%."]}, "run_times": {"this_property": ["r²SCAN single point, 2 runs (10 atoms): 7 s (3×3×3 k-mesh) and 17 s (5×5×5 k-mesh) on 4 vCPUs (Intel Xeon).", "r²SCAN single point with band energies, 4 runs (10 atoms, 3×3×3 k-mesh): from 11 s (bands at 4 k-points) to 23 s (bands at 46 k-points) on 4 vCPUs (Intel Xeon), summing to 62 s.", "HSE06 single point with band energies (10 atoms, 16 k-points, bands at 1 k-point): 10 s on 16 vCPUs (Intel Xeon).", "r²SCAN+SOC single point with band energies (10 atoms, 3×3×3 k-mesh, with a search for the band edges over many further k-points): 9 s on 16 vCPUs (Intel Xeon).", "r²SCAN+SOC single point with independent-particle optics (10 atoms, 4×4×4 k-mesh, 12×12×12 k-mesh for the optics, 204 bands): 6.5 min on 16 vCPUs (Intel Xeon).", "r²SCAN single point with independent-particle optics (10 atoms, 4×4×4 k-mesh, 12×12×12 k-mesh for the optics, 102 bands): 67 s on 16 vCPUs (Intel Xeon).", "r²SCAN single point with independent-particle optics (10 atoms, 4×4×4 k-mesh, 102 bands, k·p interpolation between the k-points): 66 s on 4 vCPUs (Intel Xeon).", "Together these used 2.3 vCPU-hours."]}}